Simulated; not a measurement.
{"formula": "LiErSe2", "space_group": "R-3m", "property": "electric field gradients and quadrupole couplings", "method": {"name": "r²SCAN", "program": "our DFT code", "known_error": "In our tests on 74 crystals, 83 quadrupole couplings of various elements lay typically 10% from the measured ones, and within 25% four times in five, though small ones can be far off."}, "notes": ["The gradients are for atoms at rest. Vzz is the tensor's principal value of largest size. A coupling is the size of eQVzz/h, for the isotope's tabulated quadrupole moment Q (Stone, IAEA, INDC(NDS)-0833, 2021).", "Any hyperfine field from the 4f moments of Er is left out.", "The remaining notes are on the crystal's structure and ground state.", "Er is calculated as trivalent, with its 4f electrons held in the core, so their moment and levels are left out. Its PAW file is pslibrary's, regenerated with an added f projector that was set by agreement with VASP.", "The gap in r²SCAN is usually too narrow, but the 4f levels that are left out, above all Pr's and Tb's, can really lie inside a wide gap, and make the real one narrower still."], "caution": "The crystal's structure or ground state is in some doubt; see the notes after the results.", "values": {"sites": {"Li": {"Vzz_1e21_V_per_m2": 0.01, "asymmetry": 0.0, "Vzz_axis": "along c", "isotope": "7Li", "quadrupole_coupling_size_MHz": 0.01, "highest_NQR_line_MHz": 0.005}, "Er": {"Vzz_1e21_V_per_m2": null}, "Se": {"Vzz_1e21_V_per_m2": -0.35, "asymmetry": 0.0}}}, "structure": {"cell": {"a": 4.019, "c": 19.422}, "sites": [["Li", "3a", 0, 0, 0], ["Er", "3b", 0, 0, 0.5], ["Se", "6c", 0, 0, 0.2498]], "relaxed_in": "r²SCAN", "starting_structure": "a calculated one from the Materials Project"}, "ground_state": {"method": "r²SCAN", "program": "our DFT code", "energy_above_hull_meV_per_atom": 0, "magnetic_order_without_4f_moments": "none"}, "notes_on_the_results": {"notes": ["In 10²¹ V/m², Vzz comes out as +0.69 (asymmetry 0.00) at Er. That isn't given as a value, since the 4f electrons are frozen as a round shell, which leaves out their own gradient.", "The remaining notes are on the crystal's structure and ground state.", "Learned potentials relaxed some other structures of this formula and put them higher, and DFT didn't calculate them, so one may still be lower."]}, "run_times": {"this_property": ["Our DFT code, r²SCAN single point with electric field gradients (4 atoms, 500 k-points): 5 s on 4 vCPUs (AMD EPYC)."]}}